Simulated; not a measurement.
{"formula": "YAgSe2", "space_group": "P2_12_12_1", "property": "self-trapping of a carrier as a small polaron", "of": {"carrier": "hole"}, "method": {"name": "r²SCAN supercell at one k-point, searched from several distortions in PBEsol, with the carrier's self-interaction avoided by taking its energy from an orbital of the distorted, neutral cell and its forces from a run with a twentieth of it", "program": "VASP 6.6.1, with our DFT code for the permittivities", "known_error": "In 34 cases in oxides and halides, of which only three were free holes, it agreed with measurement on whether a carrier traps itself."}, "notes": ["A starting distortion around a single atom was calculated for Se and Ag, and for no other element.", "The remaining notes are on the crystal's structure and ground state.", "A real form can lie above another if it is made at high pressure or temperature. DFT can also misrank two forms, as r²SCAN puts rutile above anatase, and hcp Co above bcc.", "r²SCAN puts Cu's and Ag's filled d levels too high, so such a compound's gap is typically 0.6 to 1.1 eV too narrow, and can close."], "values": {"trapping_energy_eV": 0.0}, "structure": {"cell": {"a": 4.243, "b": 6.821, "c": 13.787}, "sites": [["Ag", "4a", 0.005, 0.2051, 0.3743], ["Y", "4a", 0.2302, 0.7055, 0.3725], ["Se", "4a", 0.2305, 0.5905, 0.7262], ["Se", "4a", 0.2349, 0.991, 0.5258]], "relaxed_in": "r²SCAN", "starting_structure": "a calculated one from the Materials Project"}, "ground_state": {"method": "r²SCAN", "program": "our DFT code", "energy_above_hull_meV_per_atom": 10, "magnetic_order": "none"}, "notes_on_the_results": {"notes": ["The supercell has 64 atoms, and its images lie 10.9 Å apart. In that cell, at one mean-value k-point, away from Γ, VASP relaxed five starting distortions with PBEsol, in which none bound the hole, and then the likeliest of them with r²SCAN. In r²SCAN, at that k-point, the undistorted cell's highest filled orbital is 59% on Se, 35% on Ag and 6% on Y, counting only what lies within spheres about the atoms.", "No self-trapped hole was found. From the likeliest starting structure it spread too far to count as localised in both functionals, even when the forces that it exerts on the atoms were artificially increased. So the trapping energy is given as 0. A large polaron, wider than the cell, isn't ruled out.", "The remaining notes are on the crystal's structure and ground state.", "The crystal lies 10 meV per atom above another structure of this formula, one built by analogy with a form of YAgTe₂, in space group P-42_1m."]}, "run_times": {"this_property": ["Our DFT code, r²SCAN single point (16 atoms, 24 k-points): 18 s on 4 vCPUs (AMD EPYC).", "Our DFT code, r²SCAN DFPT Γ-point phonons, permittivity and Born charges with their ground state (16 atoms, 48 k-points, further k-points of its own for the field's response): 3.0 min on 16 vCPUs (AMD EPYC).", "pydefect, finite-size charge corrections: 2 s on 4 vCPUs (AMD EPYC)."]}}